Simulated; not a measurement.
{"material": "amorphous SiO₂/largely crystalline HfO₂ with an oxide layer of 75% Ta and 25% Al", "family": "dipole layers between amorphous silica and largely crystalline hafnia", "design": {"dopant": "Al", "codopant": "Ta", "share": 75}, "added_cations_1e14_per_cm2": {"Al": 1.81, "Ta": 5.44}, "method": "Learned potentials made this structure. NEP89 quenched the two films, and PET-MAD relaxed them, and then, with every mass set to 25 u, melted the middle of the stack at 5000 K, held it at 3200 K for 4.5 ps, cooled it to 1400 K in 9 ps and then to 100 K, and relaxed it. r²SCAN at 500 eV (PAW, Γ point, dipole correction) then relaxed it for up to 12 steps, towards 0.12 eV/Å. Atoms tagged 0 stayed where the potentials put them, and those tagged 2 moved as one body. The undoped stacks' and crystalline oxides' values were calculated beforehand in the DFT code, with the same PAW files. A threshold shift is the vacuum step of a blank, which is the same stack with a layer of HfO₂, less this stack's.", "check_against_measurements": "This method missed its check: for six elements, differences between mean shifts were 0.32 V off, where 0.25 was allowed and predicting no change gives 0.44. That supports a large change's direction, and not its size. The other quantities are unchecked. Measured with Al alone, in other stacks: +40 mV for each 10¹⁴/cm² (Suarez-Segovia et al., IEEE Electron Device Letters), and +0.12 V for 0.56 nm of its oxide (Zheng et al., IEEE Transactions on Electron Devices, 2022).", "limits": "There is no silicon channel, gate metal or fixed charge, and the layer was put at the interface by hand. The potentials have no explicit long-range electrostatics. PET-MAD's energies favour large dipoles more than r²SCAN's do, so it probably exaggerates differences between layers. The slab's free faces can set its gap. The melt's height is fixed by an assumed volume for each oxide, which the added thickness mostly repeats.", "note": "This is one small glass. Its step scatters from glass to glass by 0.6 to 1.2 V, depending on the layer, so only the mean of many is a prediction. A state's shares are as the DFT code divides it among the atoms, and another division would give other shares.", "zero_of_the_shifts": "The blank only adds HfO₂ to HfO₂, which should shift nothing, yet its vacuum step lies 0.26 ± 0.05 V from that of the stack with no layer, for an unknown cause. So the zero of these shifts is unsure by about that much, and those from the blank were mostly more negative than the measured ones.", "threshold_shift_of_all_cells_V": {"mean": 0.017, "standard_error": 0.079, "cells": 126, "mean_from_the_stack_with_no_layer": 0.278}, "r2SCAN": {"vacuum_step_hafnia_less_silica_eV": -2.375, "slab_gap_eV": 0.562, "highest_filled_state_shares": {"O": 0.93, "Si": 0.07, "Hf": 0.0, "Ta": 0.0, "Al": 0.0}, "lowest_empty_state_shares": {"O": 0.43, "Si": 0.53, "Hf": 0.01, "Ta": 0.04, "Al": 0.0}, "threshold_shift_V": 1.204, "largest_force_left_eV_per_angstrom": 0.11, "dopants": {"Al": {"effective_coordination_number": 3.82, "oxygen_bond_angstrom": 1.758, "share_of_its_oxygens_on_Si": 0.5, "share_of_its_oxygens_on_Hf": 0.38}, "Ta": {"effective_coordination_number": 5.18, "oxygen_bond_angstrom": 1.964, "share_of_its_oxygens_on_Si": 0.18, "share_of_its_oxygens_on_Hf": 0.75}}, "Si_O_Si_bridges": 42, "oxygens_on_one_Si": 11, "O_O_bonds": 0}, "structure_from_the_learned_potentials": {"cell_angstrom": [10.5, 10.5, 29.0], "elements": "O O O O O Si Si O O O O O O O Si O O Si O O O Si Si Si Si O O Si O O O Si O Si O O O O O O O Si O O O Si O Si O O Si Si O O Si O Si O O Si Si O O O Si O Si O O Si O Si Hf Hf Hf Hf Hf O O O O Hf O O Hf O Hf Hf Hf O O O O Hf O Hf O O O O O O O O O O O O O O O Hf Hf O Hf O Hf O O O Hf O Hf O O O O Hf O Hf O Hf Hf Hf O O O O O O O O O Hf O O O Ta O O O O O Al O Ta O O O O O Ta Al Ta Ta O O O Ta O", "tags": "11101111001111100001111010001011000001101101100001000001001011000110000121212121212221212211122211122221221121121221221211112211111121221221221111111111111111111111111111", "positions_angstrom": [[4.92, 8.924, 12.058], [2.204, 7.447, 10.278], [2.244, 4.459, 9.76], [6.349, 4.383, 5.557], [6.79, 8.06, 9.609], [2.107, 6.946, 11.866], [1.858, 4.045, 11.275], [10.338, 3.169, 15.304], [3.03, 7.819, 5.909], [0.044, 4.913, 8.287], [10.185, 0.176, 9.901], [8.684, 4.457, 12.186], [8.194, 9.689, 11.268], [1.515, 5.447, 11.993], [3.704, 10.061, 11.888], [4.617, 9.996, 6.078], [5.6, 1.878, 5.563], [1.66, 4.864, 8.344], [2.139, 3.711, 7.311], [3.617, 6.769, 12.499], [9.097, 5.686, 14.725], [6.03, 2.828, 14.084], [2.483, 8.778, 9.321], [7.954, 4.515, 5.821], [4.906, 7.593, 12.985], [3.749, 8.804, 8.258], [10.024, 2.492, 7.243], [2.183, 3.877, 5.69], [5.11, 2.729, 10.051], [4.959, 3.397, 7.636], [2.711, 10.003, 13.142], [9.361, 3.25, 11.272], [3.728, 3.622, 5.26], [8.817, 10.15, 5.957], [9.662, 0.844, 5.226], [1.021, 2.878, 5.095], [1.15, 9.013, 8.256], [8.362, 6.897, 11.258], [6.267, 6.609, 12.984], [2.187, 6.271, 7.748], [0.483, 3.207, 11.41], [4.565, 2.53, 11.546], [5.723, 0.973, 8.036], [9.445, 8.268, 9.434], [2.887, 9.844, 10.475], [6.803, 7.678, 8.108], [1.872, 5.429, 5.282], [10.202, 9.527, 8.74], [5.679, 7.827, 6.939], [4.466, 0.958, 11.834], [5.149, 3.364, 6.009], [10.038, 2.383, 5.615], [9.385, 9.998, 7.458], [8.171, 4.303, 7.436], [5.798, 0.552, 6.454], [3.18, 1.489, 8.586], [9.48, 3.697, 8.185], [8.848, 3.365, 5.075], [8.836, 1.763, 11.653], [4.233, 8.568, 6.744], [8.255, 8.294, 10.502], [9.016, 3.373, 9.684], [7.244, 10.468, 6.074], [8.555, 5.945, 5.304], [9.135, 7.288, 6.024], [3.128, 3.249, 11.861], [4.622, 2.11, 8.616], [8.223, 7.359, 7.383], [0.26, 7.228, 6.202], [1.817, 6.752, 6.237], [8.934, 8.699, 5.222], [9.455, 0.288, 11.387], [0.975, 1.316, 23.489], [9.556, 7.794, 15.457], [3.569, 3.067, 22.404], [0.018, 8.508, 19.715], [8.818, 6.566, 22.381], [0.956, 1.416, 17.94], [2.453, 4.815, 22.108], [6.322, 6.467, 20.001], [7.698, 4.817, 22.096], [2.379, 2.921, 18.486], [4.94, 3.071, 23.877], [7.382, 10.061, 23.914], [6.234, 1.315, 23.5], [9.11, 10.07, 20.32], [3.57, 6.568, 22.401], [4.528, 1.059, 16.417], [8.816, 10.066, 22.38], [2.126, 3.064, 23.925], [1.376, 8.346, 17.871], [8.926, 2.522, 19.879], [1.06, 6.476, 19.503], [6.235, 4.816, 23.497], [10.184, 3.066, 23.856], [0.979, 4.814, 23.491], [1.198, 10.038, 20.026], [6.195, 3.17, 19.968], [3.693, 3.058, 20.248], [4.979, 1.323, 21.919], [4.98, 8.317, 21.917], [7.383, 6.566, 23.912], [2.125, 6.567, 23.918], [4.364, 10.01, 20.259], [7.699, 8.316, 22.093], [10.227, 1.32, 21.899], [6.743, 0.818, 18.837], [2.935, 10.392, 16.174], [10.227, 8.32, 21.901], [8.15, 9.09, 16.092], [8.344, 1.33, 16.952], [6.236, 8.314, 23.496], [7.501, 2.926, 18.433], [7.383, 3.068, 23.914], [0.978, 8.317, 23.488], [0.787, 4.526, 17.785], [3.568, 10.07, 22.4], [4.939, 10.07, 23.872], [3.702, 1.364, 18.361], [2.124, 10.067, 23.921], [2.136, 6.465, 17.667], [9.03, 6.873, 20.048], [5.061, 1.387, 19.835], [3.844, 6.607, 20.33], [10.186, 6.568, 23.855], [4.939, 6.568, 23.877], [3.315, 3.12, 16.463], [5.076, 8.171, 19.829], [0.849, 6.363, 16.02], [4.941, 4.85, 19.837], [3.894, 6.148, 16.304], [10.38, 4.865, 19.747], [8.816, 3.067, 22.381], [1.208, 10.098, 16.96], [2.451, 1.319, 22.106], [10.227, 4.815, 21.903], [5.678, 9.831, 16.743], [2.454, 8.32, 22.108], [4.977, 4.821, 21.918], [7.053, 8.525, 18.763], [10.183, 10.072, 23.854], [7.698, 1.316, 22.102], [0.983, 3.116, 19.971], [10.448, 1.134, 19.82], [7.587, 2.558, 14.35], [8.461, 3.889, 16.764], [4.8, 8.059, 14.548], [8.115, 6.167, 12.975], [9.724, 9.702, 18.029], [1.124, 7.836, 12.757], [10.394, 10.395, 12.597], [6.546, 7.002, 16.74], [0.463, 9.309, 15.182], [8.692, 2.474, 15.633], [5.122, 1.619, 14.65], [7.619, 6.45, 18.516], [5.75, 2.676, 17.175], [8.466, 4.775, 19.031], [9.095, 6.678, 17.227], [5.584, 4.22, 14.923], [6.11, 4.955, 18.037], [10.082, 4.795, 16.152], [1.092, 9.454, 13.392], [4.742, 4.361, 16.582], [7.833, 10.016, 17.683], [3.422, 4.79, 18.389], [4.04, 7.909, 18.052], [8.752, 7.812, 13.649], [5.072, 7.976, 16.4], [5.686, 3.152, 12.547]]}, "structure_after_r2SCAN": {"cell_angstrom": [10.5, 10.5, 29.0], "elements": "O O O O O Si Si O O O O O O O Si O O Si O O O Si Si Si Si O O Si O O O Si O Si O O O O O O O Si O O O Si O Si O O Si Si O O Si O Si O O Si Si O O O Si O Si O O Si O Si Hf Hf Hf Hf Hf O O O O Hf O O Hf O Hf Hf Hf O O O O Hf O Hf O O O O O O O O O O O O O O O Hf Hf O Hf O Hf O O O Hf O Hf O O O O Hf O Hf O Hf Hf Hf O O O O O O O O O Hf O O O Ta O O O O O Al O Ta O O O O O Ta Al Ta Ta O O O Ta O", "tags": "11101111001111100001111010001011000001101101100001000001001011000110000121212121212221212211122211122221221121121221221211112211111121221221221111111111111111111111111111", "positions_angstrom": [[4.872, 8.826, 12.038], [2.174, 7.349, 10.182], [2.248, 4.439, 9.751], [6.349, 4.383, 5.557], [6.815, 8.043, 9.616], [2.082, 6.82, 11.746], [1.85, 3.94, 11.231], [10.256, 2.868, 15.172], [3.03, 7.819, 5.909], [0.044, 4.913, 8.287], [10.188, 0.128, 9.937], [8.662, 4.305, 12.136], [8.226, 9.562, 11.312], [1.458, 5.338, 11.953], [3.666, 9.98, 11.87], [4.617, 9.996, 6.078], [5.6, 1.878, 5.563], [1.66, 4.864, 8.344], [2.139, 3.711, 7.311], [3.61, 6.594, 12.316], [9.008, 5.445, 14.625], [6.016, 2.516, 13.996], [2.464, 8.729, 9.289], [7.954, 4.515, 5.821], [4.859, 7.433, 12.854], [3.749, 8.804, 8.258], [10.024, 2.492, 7.243], [2.183, 3.877, 5.69], [5.185, 2.72, 10.028], [4.959, 3.397, 7.636], [2.702, 9.945, 13.154], [9.368, 3.118, 11.228], [3.728, 3.622, 5.26], [8.817, 10.15, 5.957], [9.662, 0.844, 5.226], [1.021, 2.878, 5.095], [1.15, 9.013, 8.256], [8.403, 6.772, 11.173], [6.231, 6.482, 12.821], [2.187, 6.271, 7.748], [0.487, 3.078, 11.366], [4.553, 2.432, 11.458], [5.723, 0.973, 8.036], [9.469, 8.239, 9.413], [2.796, 9.728, 10.514], [6.803, 7.678, 8.108], [1.872, 5.429, 5.282], [10.202, 9.527, 8.74], [5.679, 7.827, 6.939], [4.443, 0.859, 11.742], [5.149, 3.364, 6.009], [10.038, 2.383, 5.615], [9.385, 9.998, 7.458], [8.171, 4.303, 7.436], [5.798, 0.552, 6.454], [3.173, 1.504, 8.717], [9.48, 3.697, 8.185], [8.848, 3.365, 5.075], [8.82, 1.654, 11.638], [4.233, 8.568, 6.744], [8.285, 8.207, 10.478], [9.014, 3.302, 9.662], [7.244, 10.468, 6.074], [8.555, 5.945, 5.304], [9.135, 7.288, 6.024], [3.132, 3.166, 11.821], [4.595, 2.092, 8.614], [8.223, 7.359, 7.383], [0.26, 7.228, 6.202], [1.817, 6.752, 6.237], [8.934, 8.699, 5.222], [9.456, 0.186, 11.413], [0.843, 0.932, 23.327], [9.533, 7.51, 15.373], [3.437, 2.682, 22.242], [-0.066, 8.101, 19.576], [8.686, 6.182, 22.219], [0.889, 1.042, 17.792], [2.321, 4.431, 21.947], [6.212, 6.092, 19.871], [7.566, 4.433, 21.934], [2.288, 2.544, 18.327], [4.808, 2.686, 23.716], [7.25, 9.677, 23.752], [6.102, 0.931, 23.338], [8.941, 9.697, 20.133], [3.438, 6.184, 22.24], [4.472, 0.69, 16.262], [8.684, 9.682, 22.218], [1.994, 2.68, 23.764], [1.291, 7.962, 17.781], [8.842, 2.192, 19.773], [0.939, 6.08, 19.386], [6.103, 4.432, 23.336], [10.052, 2.682, 23.694], [0.847, 4.43, 23.329], [1.064, 9.668, 19.951], [6.09, 2.812, 19.842], [3.584, 2.679, 20.093], [4.847, 0.938, 21.757], [4.848, 7.932, 21.756], [7.251, 6.182, 23.75], [1.993, 6.183, 23.756], [4.254, 9.638, 20.102], [7.567, 7.932, 21.932], [10.095, 0.936, 21.738], [6.658, 0.462, 18.75], [2.957, 9.912, 16.084], [10.095, 7.936, 21.739], [8.124, 8.754, 16.071], [8.291, 0.994, 16.895], [6.104, 7.93, 23.334], [7.397, 2.594, 18.305], [7.251, 2.683, 23.752], [0.846, 7.933, 23.327], [0.7, 4.182, 17.637], [3.436, 9.685, 22.239], [4.807, 9.685, 23.711], [3.601, 0.982, 18.199], [1.992, 9.683, 23.76], [2.048, 6.089, 17.552], [8.909, 6.53, 19.909], [4.948, 1.022, 19.68], [3.728, 6.24, 20.166], [10.054, 6.183, 23.694], [4.807, 6.184, 23.716], [3.234, 2.755, 16.31], [4.975, 7.803, 19.686], [0.782, 6.05, 15.901], [4.845, 4.479, 19.689], [3.808, 5.804, 16.191], [10.271, 4.448, 19.59], [8.684, 2.683, 22.219], [1.218, 9.724, 16.878], [2.319, 0.935, 21.944], [10.095, 4.431, 21.741], [5.656, 9.504, 16.645], [2.322, 7.936, 21.946], [4.845, 4.437, 21.756], [6.963, 8.16, 18.663], [10.051, 9.688, 23.693], [7.566, 0.932, 21.941], [0.889, 2.726, 19.809], [10.323, 0.738, 19.644], [7.547, 2.154, 14.274], [8.384, 3.546, 16.645], [4.703, 7.781, 14.444], [8.065, 6.003, 12.845], [9.721, 9.392, 17.934], [1.157, 7.74, 12.668], [10.387, 10.314, 12.638], [6.449, 6.681, 16.629], [0.44, 9.038, 15.114], [8.656, 2.117, 15.551], [5.071, 1.314, 14.528], [7.507, 6.101, 18.374], [5.63, 2.304, 17.104], [8.336, 4.421, 18.939], [9.027, 6.289, 17.127], [5.619, 3.895, 14.88], [6.026, 4.6, 17.896], [9.981, 4.5, 16.006], [1.098, 9.326, 13.347], [4.642, 4.017, 16.451], [7.799, 9.684, 17.662], [3.331, 4.412, 18.252], [3.942, 7.581, 17.922], [8.755, 7.608, 13.582], [4.98, 7.677, 16.284], [5.681, 2.977, 12.506]]}, "run_times": ["melt and quench of 2 cells with the learned potential PET-MAD, 64 runs (170 atoms): 2,696 to 5,265 s each on 4 vCPUs (AMD EPYC, Intel Xeon).", "r²SCAN relaxation, 128 runs (170 atoms): 122 to 1,030 s each on 16 vCPUs (AMD EPYC, Intel Xeon).", "HSE06 single point, 4 runs (170 atoms): 577 to 1,175 s each on 16 vCPUs (Intel Xeon)."]}